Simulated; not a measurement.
{"formula": "Ba2CeF8", "space_group": "C2/m", "property": "effective masses", "method": {"name": "r²SCAN without spin–orbit coupling or phonons, as the bare bands' conductivity masses, averaged over each edge's carriers at 300 K", "program": "The DFT code and BoltzTraP2 26.3.1"}, "notes": ["A carrier's mass is the harmonic mean over directions.", "The distance to the next band is the least at one k-point, among the states within 0.1 eV of the edge.", "A density-of-states mass gives the effective density of states at 300 K, and can lie under the conductivity mass where a band isn't parabolic.", "Values are capped at 50 mₑ. A heavier mass is only rough, and the interpolation's noise can make it far too light.", "Coordinates of k are in the reciprocal axes of the conventional cell.", "The remaining notes are on the crystal's structure and ground state.", "The gap of a halide in r²SCAN is typically 25 to 35% too narrow, by our tests."], "caution": "Some of these results are doubtful; see the notes after them.", "values": {"electron_mass_mₑ": 30, "electron_masses_by_direction_mₑ": {"along b": 9.9, "along c": "over 50", "normal to the bc plane": "over 50"}, "electron_density_of_states_mass_mₑ": 26, "effective_density_of_conduction_states_at_300_K_per_cm3": 3.3e+21, "conduction_bottom_at": "zone-boundary point k = (0.5, 0.5, 0)", "distance_to_the_next_conduction_band_eV": 0.07, "hole_mass_mₑ": 22, "hole_masses_by_direction_mₑ": {"along b": 9.2, "along c": "over 50", "normal to the bc plane": "over 50"}, "hole_density_of_states_mass_mₑ": 35, "effective_density_of_valence_states_at_300_K_per_cm3": 5.2e+21, "valence_top_at": "near k = (0.59, 0.42, 0.39)", "distance_to_the_next_valence_band_eV": 0.0}, "structure": {"cell": {"a": 15.439, "b": 4.235, "c": 5.575, "beta": 109.59}, "sites": [["Ba", "4i", 0.3249, 0, 0.3175], ["Ce", "2a", 0, 0, 0], ["F", "4i", 0.0949, 0, 0.3864], ["F", "4i", 0.1304, 0, 0.928], ["F", "4i", 0.2809, 0, 0.7425], ["F", "4i", 0.4876, 0, 0.2059]], "relaxed_in": "r²SCAN", "starting_structure": "a calculated one from the Alexandria database"}, "ground_state": {"method": "r²SCAN", "program": "dft", "energy_above_hull_meV_per_atom": 22, "magnetic_order": "none"}, "notes_on_the_results": {"notes": ["The conduction band comes within 0.02 eV of its bottom at the zone-boundary point k = (0.5, 0.5, −0.5) too.", "Electrons, whose edge lies at the zone-boundary point k = (0.5, 0.5, 0): 9.90 mₑ along b, 18000 along c and over 100000 normal to the bc plane, with a harmonic mean of 29.7. Their band comes within 0.02 eV of that edge at the zone-boundary point k = (0.5, 0.5, −0.5), where the gap counts as direct. Their density-of-states mass, with all bands and valleys, is 25.8 mₑ. At the edge's own wavevector, the next band lies 0.17 eV higher. Among the states within 0.1 eV of the edge, that vertical distance falls to about 0.07 eV.", "The valence band comes within 0.02 eV of its top at the zone-boundary point k = (0.5, 0.5, −0.5) too.", "Holes, whose edge lies at a point near k = (0.59, 0.42, 0.39): 9.18 mₑ along b, 59 along c and 120 normal to the bc plane, with a harmonic mean of 22.3. Their band comes within 0.02 eV of that edge at the zone-boundary point k = (0.5, 0.5, −0.5), where the gap counts as direct. Their density-of-states mass, with all bands and valleys, is 34.8 mₑ. At the edge's own wavevector, the next band lies 0.04 eV lower. Among the states within 0.1 eV of the edge, that vertical distance falls to zero.", "With spin–orbit coupling the valence top is at Γ, so the holes' masses may differ from these.", "The gap of these bands, 2.27 eV, is well under HSE06's with spin–orbit coupling, 3.95, so their edges may be other states than the real ones, or have other shapes.", "The conduction band may be cerium's 4f, which r²SCAN misplaces."], "on_the_method": {"known_error": "We have no test on bands as narrow as its electrons' and holes', whose masses depend strongly on the functional, and whose real carriers often hop as small polarons."}}, "run_times": {"this_property": ["r²SCAN single point with band energies, 3 runs (11 atoms, 48 k-points): from 6 s (bands at 1 k-point) to 16 s (bands at 82 k-points) on 4 vCPUs (Intel Xeon), summing to 38 s.", "r²SCAN single point with band energies, 3 runs (11 atoms, 48 k-points): from 9 s to 15 s (both of those: bands at 320 k-points) on 16 vCPUs, summing to 36 s.", "BoltzTraP2, band interpolation and Boltzmann transport (11 atoms, 13 bands, 434 irreducible k-points): 9 s on 4 vCPUs (AMD EPYC).", "Together these used 13 vCPU-minutes."]}}